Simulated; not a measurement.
{"formula": "Y5Pd4Ga", "space_group": "P4/mmm", "property": "relaxed structure and formation energy", "method": {"name": "r²SCAN", "program": "dft", "known_error": "On alloys and other crystals with few anions or none in our tests, it missed measured formation enthalpies by 0.05 eV per atom and volumes by 1.5% on average. Its competing phases and elements may have used any of our builds. Put on one zero, their energies agreed within 0.13 meV per atom in nine of ten, but about one magnetic run in fifty ended in another state."}, "notes": ["A learned potential took the relaxation's first steps, and DFT finished it. No distortion of lower symmetry was looked for, except any that an order of spins or orbitals brings, so the crystal may be unstable against one.", "The hull is built from a list of measured and predicted phases of these elements, in the same method. Most of those were relaxed by a learned potential and then loosely by DFT, which in a few left the potential's cell as it was.", "In our tests the cohesive energies of 22 transition metals missed by 0.4 eV per atom on average, and a compound carries its elements' errors in proportion.", "The states at the Fermi level are averaged over about 0.1 eV.", "A label such as Y1 counts that element's sites, in the structure's order.", "The formation energy is relative to hcp Y (ferromagnetic in r²SCAN, unlike the real metal; the moments lower that metal by about 40 meV per Y atom), fcc Pd (ferromagnetic in r²SCAN, unlike the real metal; the moments lower that metal by about 10 meV per Pd atom) and α-Ga.", "Our list of phases has no other structure of this formula, so none was compared."], "values": {"formation_energy_eV_per_atom": -0.844, "energy_above_hull_meV_per_atom": 46, "cohesive_energy_eV_per_atom": 4.83, "band_gap_eV": 0.0, "states_at_fermi_level_per_eV_per_atom": 0.54, "unenhanced_sommerfeld_coefficient_mJ_per_K2_per_mol_of_atoms": 1.28, "density_g_per_cm3": 7.19, "volume_Å3_per_atom": 21.7, "magnetic_order": "none", "dimensions_of_bonding": 3, "is_polar": false, "nearest_neighbours_Å": {"Y–Pd": 3.02, "Y–Ga": 3.09}, "neighbours": {"Y1": "8 Pd at 3.03 Å and 6 Y at 3.50 Å", "Y2": "8 Pd at 3.04 Å and 6 Y (1 at 3.49 and 5 at 3.50 Å)", "Y3": "4 Pd at 3.02 Å, 4 Ga at 3.09 Å and 6 Y (1 at 3.49, 4 at 3.50 and 1 at 3.69 Å)", "Pd1": "8 Y (4 at 3.03 and 4 at 3.04 Å) and 6 Pd (5 at 3.50 and 1 at 3.52 Å)", "Pd2": "8 Y (4 at 3.02 and 4 at 3.04 Å) and 5 Pd (4 at 3.50 and 1 at 3.52 Å)", "Ga": "8 Y at 3.09 Å"}, "shortest_distances_of_other_pairs_Å": {"Ga–Ga": 3.5, "Pd–Ga": 3.57}, "lowest_mixture_of_other_formulas": [{"formula": "YPd", "space_group": "Cmcm", "share_of_atoms": 0.8, "formation_energy_eV_per_atom": -0.921, "structure_is_from": "the Materials Project"}, {"formula": "YGa", "space_group": "Cmcm", "share_of_atoms": 0.2, "formation_energy_eV_per_atom": -0.764, "structure_is_from": "the Materials Project"}], "energy_above_that_mixture_meV_per_atom": 46}, "structure": {"cell": {"a": 3.504, "c": 17.672}, "sites": [["Y", "1a", 0, 0, 0], ["Y", "2g", 0, 0, 0.1983], ["Y", "2g", 0, 0, 0.3956], ["Pd", "2h", 0.5, 0.5, 0.0989], ["Pd", "2h", 0.5, 0.5, 0.298], ["Ga", "1d", 0.5, 0.5, 0.5]], "relaxed_in": "r²SCAN", "before_relaxation": {"source": "a calculated one from the Alexandria database", "space_group": "P4/mmm", "cell": {"a": 3.527, "c": 17.718}, "sites": [["Y", "1a", 0, 0, 0], ["Y", "2g", 0, 0, 0.1986], ["Y", "2g", 0, 0, 0.3965], ["Pd", "2h", 0.5, 0.5, 0.0991], ["Pd", "2h", 0.5, 0.5, 0.2983], ["Ga", "1d", 0.5, 0.5, 0.5]]}}, "notes_on_the_results": {"notes": ["No lower state came from starting with parallel spins."]}, "run_times": {"relaxation_and_ground_state": ["The learned potential PET-MAD, first guess at the structure, which DFT may not use (10 atoms): 13 s on 4 vCPUs (AMD EPYC).", "r²SCAN single point, 5 runs (10 atoms): from 9 s (144 k-points, light settings) to 25 s (50 k-points, spin-polarised) on 4 vCPUs (AMD EPYC), summing to 90 s.", "r²SCAN relaxation, 2 runs (10 atoms): 11 s (256 k-points, 5 steps) and 12 s (392 k-points, 4 steps) on 16 vCPUs (AMD EPYC).", "r²SCAN single point with band energies (10 atoms, 256 k-points, bands at 130 k-points): 13 s on 16 vCPUs (AMD EPYC).", "Together these used 16 vCPU-minutes."]}}